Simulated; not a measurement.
{"material": "Re(0001) on TaN-ended Ta₂N(10−11) (ε-Fe₂N structure)", "family": "metal films on conducting carbides and nitrides", "design": {"metal": "Re(0001)", "substrate": "Ta2N(10-11):TaN"}, "interface": "Re(0001) on TaN-ended Ta₂N(10−11) (ε-Fe₂N structure)", "metal_structure": "hcp", "model": "A clean film on a clean face, at 0 K. It is strained to a common cell with at least six of its atoms to a layer, and never to a smaller one or a multiple of that, even where the two lattices match, so it usually meets the face at many different sites. The work of adhesion is the work to part them, or twice the metal's surface energy if that is less. The contact angle follows from it by the Young–Dupré equation.", "method": "r²SCAN+rVV10 with PAW at 450 eV, in the DFT code. The learned potential PET-MAD searched for the face's reconstruction and the film's placing, and DFT relaxed the lowest that it found, with the ceramic's lower half held and the film's outer layers rigid. There is no dipole correction. Each material's crystal and surface energy, and an insulator's band edges, were calculated once beforehand, and aren't among this design's timed runs.", "check_against_measurements": {"summary": "The work of adhesion was compared with published wetting, mostly read at second hand (Samsonov 1980, Xiao 1996, Nicholas 1998, Frage 2002, and others). Nearly all is of liquid drops, whose works were divided by 0.78, the median ratio of the liquids' measured tensions to the calculated surface energies. Only six pairs on these crystals were scored, too few for a verdict. Changes between Ag, Cu, Co and Ni on TiN were 0.89 J/m² off, against 1.68 for predicting none. The one change of substrate was 2.7 J/m² off, against a single doubtful angle for Co on ZrN, so the least change is supported only for a change of metal. On TiN and TiC, Ag, Cu, Co and Sn came out 0.5 to 1.2 J/m² too high. Pairs that reacted in the laboratory or were disputed were left out, though some are allowed here, such as Co on TiC. The angle was not scored, and the height is unchecked. Those six are all on the rock salt structure. Two that were found later, Cu on Mo₂C and Ag on Ti₂SnC, were missed by 0.1 and 0.2 J/m². The second was calculated to wet fully, so its value is just twice silver's surface energy. The other structures are unchecked, as are films of Sb, Bi and compounds.", "properties": {"work of adhesion": {"bar": "missed, with an error in a change of 1.30 J/m² where at most 0.45 was allowed, on 4 independent changes where 8 were needed", "least_change_taken_as_resolved": "1.5 J/m²"}}}, "known_limit": "The work to part is the strained film's, while the metal's surface energy is the unstrained one. The contact angle, the cap on the work of adhesion and any interface energy therefore mix the two, and may be biased where the strain changes the film's area by over 5%, as it does in this cell. The size of that bias wasn't calculated.", "warnings": ["This face's ending names its highest atoms, or an ionic crystal's highest cation, which needn't make up its whole outer plane."], "work_of_adhesion_J_per_m2": 3.59, "work_to_part_J_per_m2": 3.59, "work_to_part_before_sides_relax_J_per_m2": 5.02, "work_to_part_by_PET_MAD_J_per_m2": 3.08, "given_back_as_sides_relax_J_per_m2": {"film": 0.88, "ceramic": 0.55}, "contact_angle_degrees": 83, "metal_surface_energy_J_per_m2": 3.21, "ceramic_surface_energy_mean_of_both_faces_J_per_m2": 3.28, "first_layer_above_highest_ceramic_atom_angstrom": 2.11, "first_layer_to_nearest_ceramic_atom": {"Re–Ta": {"least_angstrom": 2.61, "mean_angstrom": 2.98, "film_atoms": 12, "film_atoms_near_the_least": 8, "near_means_within_angstrom": 0.35}, "Re–N": {"least_angstrom": 2.01, "mean_angstrom": 3.18, "film_atoms": 12, "film_atoms_near_the_least": 2, "near_means_within_angstrom": 0.35}}, "in_the_top_angstrom_of_a_cell_of_the_bare_face": "2 N and 2 Ta", "area_angstrom2": 70.9, "film_principal_strains": [-0.0411, -0.0608], "angle_as_laid_between_film_shortest_in_plane_bond_and_face_shortest_repeat_degrees": 0.0, "k_mesh": [5, 2, 1], "crystals": ["Ta₂N is indexed in P-31m, with a = 5.279 Å, c = 4.921 Å, as DFT relaxed it. It started from the Materials Project's entry mp-1079438, which PET-MAD relaxed first."], "structure_relaxed_by_PET_MAD": {"cell_angstrom": [[1.931, 4.913, 0.0], [-12.503, 4.913, 0.0], [0.0, 0.0, 29.294]], "elements": ["Ta", "Ta", "Ta", "Ta", "Ta", "Ta", "N", "N", "Ta", "Ta", "N", "N", "Ta", "Ta", "N", "N", "Ta", "Ta", "Ta", "Ta", "Ta", "Ta", "Ta", "Ta", "N", "N", "Ta", "Ta", "N", "N", "Ta", "Ta", "N", "N", "Ta", "Ta", "Ta", "Ta", "Ta", "Ta", "Ta", "Ta", "N", "N", "Ta", "Ta", "N", "N", "Ta", "Ta", "N", "N", "Ta", "Ta", "Re", "Re", "Re", "Re", "Re", "Re", "Re", "Re", "Re", "Re", "Re", "Re", "Re", "Re", "Re", "Re", "Re", "Re", "Re", "Re", "Re", "Re", "Re", "Re", "Re", "Re", "Re", "Re", "Re", "Re", "Re", "Re", "Re", "Re", "Re", "Re", "Re", "Re", "Re", "Re", "Re", "Re", "Re", "Re", "Re", "Re", "Re", "Re"], "positions_angstrom": [[-0.209, 1.63, 5.5], [-5.495, 6.543, 5.5], [-2.83, 2.124, 5.998], [-8.116, 7.037, 5.998], [-5.138, 3.947, 6.497], [-10.424, 8.86, 6.497], [-3.08, 4.065, 6.634], [-10.296, 4.065, 6.634], [-0.985, 4.128, 6.986], [-8.202, 4.128, 6.986], [0.511, 2.659, 7.172], [-6.705, 2.659, 7.172], [-3.323, 6.01, 7.468], [-10.539, 6.01, 7.468], [-1.179, 6.126, 7.834], [-8.396, 6.126, 7.834], [-0.962, 1.324, 8.128], [-6.248, 6.237, 8.128], [-3.303, 3.172, 8.697], [-8.588, 8.086, 8.697], [0.963, 3.393, 9.16], [-6.253, 3.393, 9.16], [-1.378, 5.267, 9.782], [-8.595, 5.267, 9.782], [-1.171, 0.46, 10.05], [-6.457, 5.374, 10.05], [-4.311, 5.479, 10.335], [-11.527, 5.491, 10.321], [-2.832, 3.966, 10.649], [-10.041, 3.969, 10.632], [-1.377, 2.421, 10.961], [-6.648, 7.334, 10.973], [0.77, 2.508, 11.163], [-4.519, 7.414, 11.203], [-4.319, 2.629, 11.432], [-9.598, 7.58, 11.436], [0.558, 4.46, 11.975], [-6.624, 4.486, 11.983], [-2.45, 4.731, 12.628], [-9.585, 4.784, 12.57], [0.611, 1.599, 13.226], [-4.698, 6.52, 13.233], [-2.564, 6.706, 13.414], [-9.713, 6.721, 13.381], [-2.391, 1.783, 13.762], [-7.635, 6.698, 13.859], [1.023, 5.187, 13.857], [-6.137, 5.178, 13.918], [-4.7, 3.692, 14.318], [-9.947, 8.661, 14.268], [-2.565, 3.748, 14.499], [-7.82, 8.763, 14.414], [-0.478, 3.973, 14.742], [-7.647, 3.864, 14.671], [-10.576, 9.031, 16.822], [-9.67, 11.541, 15.929], [-11.95, 11.205, 17.073], [-14.555, 10.846, 16.982], [-11.061, 13.597, 17.285], [-13.574, 13.281, 16.499], [-16.318, 12.839, 16.79], [-18.949, 12.333, 17.053], [-15.263, 15.297, 16.953], [-17.949, 14.915, 17.058], [-20.499, 14.235, 16.364], [-19.805, 16.683, 17.022], [-9.277, 10.271, 18.676], [-8.357, 12.684, 19.261], [-10.893, 12.188, 19.42], [-13.477, 11.816, 19.218], [-11.831, 9.771, 19.342], [-12.548, 14.27, 19.309], [-15.09, 13.811, 19.064], [-17.67, 13.403, 19.23], [-16.061, 11.376, 19.181], [-16.694, 15.864, 19.325], [-19.284, 15.481, 19.361], [-20.274, 13.082, 19.211], [-10.484, 9.21, 21.569], [-9.519, 11.667, 21.569], [-12.085, 11.257, 21.569], [-14.652, 10.848, 21.569], [-11.12, 13.714, 21.569], [-13.686, 13.304, 21.569], [-16.253, 12.895, 21.569], [-18.819, 12.486, 21.569], [-15.288, 15.352, 21.569], [-17.854, 14.942, 21.569], [-20.42, 14.533, 21.569], [-19.455, 16.989, 21.569], [-9.307, 10.166, 23.794], [-8.342, 12.622, 23.794], [-10.908, 12.213, 23.794], [-13.475, 11.803, 23.794], [-11.874, 9.756, 23.794], [-12.509, 14.26, 23.794], [-15.076, 13.85, 23.794], [-17.642, 13.441, 23.794], [-16.041, 11.394, 23.794], [-16.677, 15.898, 23.794], [-19.243, 15.488, 23.794], [-20.209, 13.032, 23.794]]}, "structure_relaxed_by_DFT": {"cell_angstrom": [[1.931, 4.913, 0.0], [-12.503, 4.913, 0.0], [0.0, 0.0, 29.294]], "elements": ["Ta", "Ta", "Ta", "Ta", "Ta", "Ta", "N", "N", "Ta", "Ta", "N", "N", "Ta", "Ta", "N", "N", "Ta", "Ta", "Ta", "Ta", "Ta", "Ta", "Ta", "Ta", "N", "N", "Ta", "Ta", "N", "N", "Ta", "Ta", "N", "N", "Ta", "Ta", "Ta", "Ta", "Ta", "Ta", "Ta", "Ta", "N", "N", "Ta", "Ta", "N", "N", "Ta", "Ta", "N", "N", "Ta", "Ta", "Re", "Re", "Re", "Re", "Re", "Re", "Re", "Re", "Re", "Re", "Re", "Re", "Re", "Re", "Re", "Re", "Re", "Re", "Re", "Re", "Re", "Re", "Re", "Re", "Re", "Re", "Re", "Re", "Re", "Re", "Re", "Re", "Re", "Re", "Re", "Re", "Re", "Re", "Re", "Re", "Re", "Re", "Re", "Re", "Re", "Re", "Re", "Re"], "positions_angstrom": [[-0.209, 1.63, 5.5], [-5.495, 6.543, 5.5], [-2.83, 2.124, 5.998], [-8.116, 7.037, 5.998], [-5.138, 3.947, 6.497], [-10.424, 8.86, 6.497], [-3.08, 4.065, 6.634], [-10.296, 4.065, 6.634], [-0.985, 4.128, 6.986], [-8.202, 4.128, 6.986], [0.511, 2.659, 7.172], [-6.705, 2.659, 7.172], [-3.323, 6.01, 7.468], [-10.539, 6.01, 7.468], [-1.179, 6.126, 7.834], [-8.396, 6.126, 7.834], [-0.962, 1.324, 8.128], [-6.248, 6.237, 8.128], [-3.303, 3.172, 8.697], [-8.588, 8.086, 8.697], [0.963, 3.393, 9.16], [-6.253, 3.393, 9.16], [-1.378, 5.267, 9.782], [-8.595, 5.267, 9.782], [-1.171, 0.46, 10.05], [-6.457, 5.374, 10.05], [-4.31, 5.479, 10.312], [-11.528, 5.48, 10.305], [-2.84, 3.954, 10.627], [-10.054, 3.956, 10.614], [-1.375, 2.418, 10.952], [-6.656, 7.331, 10.956], [0.762, 2.508, 11.144], [-4.528, 7.417, 11.179], [-4.323, 2.632, 11.408], [-9.599, 7.562, 11.421], [0.541, 4.453, 11.97], [-6.642, 4.484, 11.98], [-2.444, 4.728, 12.609], [-9.579, 4.76, 12.557], [0.617, 1.609, 13.194], [-4.694, 6.531, 13.18], [-2.555, 6.69, 13.376], [-9.719, 6.692, 13.364], [-2.378, 1.781, 13.702], [-7.622, 6.718, 13.769], [1.037, 5.186, 13.855], [-6.115, 5.199, 13.901], [-4.717, 3.674, 14.245], [-9.958, 8.657, 14.208], [-2.558, 3.762, 14.452], [-7.814, 8.748, 14.381], [-0.465, 3.953, 14.715], [-7.625, 3.89, 14.694], [-10.634, 8.958, 16.794], [-9.737, 11.505, 15.876], [-11.974, 11.123, 17.078], [-14.567, 10.933, 17.039], [-11.169, 13.553, 17.312], [-13.609, 13.32, 16.392], [-16.378, 12.838, 16.737], [-19.0, 12.302, 17.045], [-15.238, 15.228, 17.139], [-17.97, 14.914, 17.132], [-20.57, 14.162, 16.316], [-19.906, 16.596, 17.025], [-9.312, 10.316, 18.562], [-8.379, 12.727, 19.291], [-10.874, 12.155, 19.454], [-13.468, 11.842, 19.207], [-11.871, 9.762, 19.359], [-12.579, 14.286, 19.325], [-15.136, 13.818, 19.2], [-17.725, 13.399, 19.229], [-16.091, 11.408, 19.265], [-16.768, 15.879, 19.344], [-19.367, 15.497, 19.422], [-20.331, 13.113, 19.188], [-10.517, 9.211, 21.635], [-9.552, 11.668, 21.635], [-12.118, 11.258, 21.635], [-14.684, 10.849, 21.635], [-11.153, 13.715, 21.635], [-13.719, 13.305, 21.635], [-16.286, 12.896, 21.635], [-18.852, 12.486, 21.635], [-15.32, 15.352, 21.635], [-17.887, 14.943, 21.635], [-20.453, 14.534, 21.635], [-19.488, 16.99, 21.635], [-9.34, 10.166, 23.86], [-8.374, 12.623, 23.86], [-10.941, 12.214, 23.86], [-13.507, 11.804, 23.86], [-11.906, 9.757, 23.86], [-12.542, 14.261, 23.86], [-15.108, 13.851, 23.86], [-17.675, 13.442, 23.86], [-16.074, 11.395, 23.86], [-16.709, 15.898, 23.86], [-19.276, 15.489, 23.86], [-20.241, 13.032, 23.86]]}, "notes_on_the_results": {"warnings": ["Relaxed from where they part, the two sides would give 3.84 J/m². The work to part is less, since a side lies lower when it's relaxed as it was first made."]}, "run_times": ["search of a film's placings with PET-MAD (102 atoms): 85 s on 16 vCPUs (AMD EPYC).", "r²SCAN+rVV10 relaxation of a slab, 5 runs (48 to 102 atoms): 167 to 1,088 s each on 16 vCPUs (Intel Xeon)."]}